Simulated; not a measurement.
{"formula": "TiMoSb4", "space_group": "Cm", "property": "Mössbauer parameters", "of": {"nucleus": "121Sb"}, "method": {"name": "r²SCAN", "program": "dft", "known_error": "In our tests its isomer shifts missed 16 measured ones by 0.5 mm/s on average, and its quadrupole couplings missed 83 measured ones of various elements, three of them Sb's, by 10% in the median."}, "notes": ["The parameters are for atoms at rest. Velocities are for the γ ray of 37.13 keV. The coupling is eQVzz, for the ground level's tabulated quadrupole moment Q of −543 mb (Stone, IAEA, INDC(NDS)-0833, 2021). A site's number counts its element's sites in the structure's order.", "The isomer shift is against InSb, from the density at the nucleus by a straight line that is fitted to the measured shifts of 16 sites. In our tests that line put InSb itself at +0.47 mm/s, and not at zero. How well it ranks similar crystals hasn't been tested.", "Spin–orbit coupling is left out, which can move the gradients at and beside Sb. In our tests it moved some heavy elements' by next to nothing, and Bi's in Bi₂Se₃ by over half."], "caution": "The crystal's structure or ground state is in some doubt; see the notes after the results.", "values": {"sites": {"Sb1": {"isomer_shift_mm_per_s": -0.38, "quadrupole_coupling_mm_per_s": -9.2, "Vzz_1e21_V_per_m2": 21.0, "asymmetry": 0.65, "Vzz_axis": "at 21° to its shortest bond (to Sb)"}, "Sb2": {"isomer_shift_mm_per_s": 0.0, "quadrupole_coupling_mm_per_s": 5.93, "Vzz_1e21_V_per_m2": -13.5, "asymmetry": 0.06, "Vzz_axis": "at 39° to its shortest bond (to Ti)"}, "Sb3": {"isomer_shift_mm_per_s": -0.1, "quadrupole_coupling_mm_per_s": 4.43, "Vzz_1e21_V_per_m2": -10.1, "asymmetry": 0.5, "Vzz_axis": "towards a neighbouring Ti"}, "Sb4": {"isomer_shift_mm_per_s": -0.29, "quadrupole_coupling_mm_per_s": 10.4, "Vzz_1e21_V_per_m2": -23.7, "asymmetry": 0.28, "Vzz_axis": "at 47° to its shortest bond (to Mo)"}}, "mean_isomer_shift_mm_per_s": -0.19}, "structure": {"cell": {"a": 10.189, "b": 3.626, "c": 8.271, "beta": 120.09}, "sites": [["Ti", "2a", 0, 0, 0], ["Mo", "2a", 0.3032, 0, 0.382], ["Sb", "2a", 0.2996, 0, 0.7254], ["Sb", "2a", 0.5571, 0, 0.3005], ["Sb", "2a", 0.7505, 0, 0.088], ["Sb", "2a", 0.9981, 0, 0.65]], "relaxed_in": "r²SCAN", "starting_structure": "a calculated one from the Alexandria database"}, "ground_state": {"method": "r²SCAN", "program": "dft", "energy_above_hull_meV_per_atom": 0, "magnetic_order": "none"}, "notes_on_the_results": {"notes": ["By Löwdin's projections, Sb1's valence shell holds 1.64 s and 3.37 p electrons, of which the p orbital along the axis of Vzz holds 0.97 electrons, and the two across it 1.20 each on average; Sb2's valence shell holds 1.65 s and 3.38 p electrons, of which the p orbital along the axis of Vzz holds 1.22 electrons, and the two across it 1.08 each on average; Sb4's valence shell holds 1.62 s and 3.29 p electrons, of which the p orbital along the axis of Vzz holds 1.26 electrons, and the two across it 1.01 each on average. These counts move charge from anions to cations, so they compare only between sites with like neighbours, and to about 0.03 electron. In our tests such counts followed large changes of a gradient, but not always those of about 10%. In a few test crystals an s electron was worth about −19 mm/s of shift, and a p electron +1.", "The remaining notes are on the crystal's structure and ground state.", "The ground state's bands, in r²SCAN, touch or overlap only slightly, and that functional can close a real gap."]}, "run_times": {"this_property": ["r²SCAN single point with electric field gradients, 2 runs (6 atoms): 24 s (1,512 k-points) and 42 s (3,267 k-points) on 16 vCPUs (AMD EPYC).", "r²SCAN single point (6 atoms, 756 k-points): 57 s on 4 vCPUs (AMD EPYC).", "Together these used 21 vCPU-minutes."]}}